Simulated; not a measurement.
{"formula": "Zn3BeS4", "space_group": "I-42m", "property": "point defect", "of": {"defect": "interstitial S"}, "method": {"name": "r²SCAN supercell at one k-point, searched from several starting structures in PBEsol, corrected for its size, and set against HSE06's band edges", "program": "VASP 6.6.1, with our DFT code for the band edges and the permittivity, and pydefect 0.10.1 for the correction", "known_error": "This sort of defect wasn't checked systematically, but donors' levels deeper than 0.1 eV were 0.4 eV from measured ones on average, and anion vacancies' 0.6 eV; formation energies were 0.5 eV off for Schottky and Frenkel pairs, nearly all in halides, and a like calculation of neutral oxygen vacancies was 0.8 eV off."}, "notes": ["Charges from +2 to −2 were calculated, in a supercell of 48 atoms whose images lie 9.8 Å apart. There, at one mean-value k-point, away from Γ, VASP relaxed 16 defect structures with PBEsol, and then, with r²SCAN, the best at each charge that the defect held. A relaxation stops, often at its first step in the second functional, once it is predicted to gain under 4 meV more in the first or 8 meV in the second, and that gain is counted. One that runs out of steps may have up to 50 meV left. The size correction (after Kumagai and Oba) uses a static permittivity of 8.2 to 8.3 by axis.", "The remaining notes are on the crystal's structure and ground state.", "The gap in r²SCAN is typically 20 to 30% too narrow, by our tests."], "caution": "Some of these results are doubtful; see the notes after them.", "values": {"host_band_gap_eV": 4.0, "stable_charges": [2, 1, 0, -2], "transition_levels": [{"charges": "+2/+1", "above_valence_band_eV": 0.19, "below_conduction_band_eV": 3.81}, {"charges": "+1/0", "above_valence_band_eV": 0.69, "below_conduction_band_eV": 3.31}, {"charges": "0/-2", "above_valence_band_eV": 3.45, "below_conduction_band_eV": 0.55}], "formation_energy_with_fermi_level_at_valence_band_top_eV": {"+2": 1.66, "+1": 1.84, "0": 2.54, "-1": 6.38, "-2": 9.43}, "formation_energy_with_fermi_level_in_mid_gap_eV": 2.54, "growth_for_these_energies": {"favours_the_defect": "most", "chemical_potentials_from_elements_at_0_K_eV": {"S": 0.0}, "in_equilibrium_with": ["the phases into which the crystal would decompose, in its place", "elemental S"]}, "opposite_growth": {"chemical_potentials_from_elements_at_0_K_eV": {"S": -1.96}, "in_equilibrium_with": ["the phases into which the crystal would decompose, in its place", "elemental Zn", "solid BeS from the Materials Project"], "adds_to_formation_energy_eV": 1.96}, "unpaired_electrons": {"+2": 0, "+1": 1, "0": 0, "-2": 0}, "capture_of_a_carrier": {"charge_before": -2, "captures": "hole", "zero_phonon_line_eV": 3.05, "relaxation_energy_eV": 1.15, "mean_phonon_energy_meV": 24, "huang_rhys_factor": 47.2, "classical_barrier_to_nonradiative_capture_eV": 0.78, "emission_peak_if_radiative_eV": 1.9, "emission_width_at_300_K_eV": 0.6}}, "structure": {"cell": {"a": 5.262, "c": 10.485}, "sites": [["Zn", "2a", 0, 0, 0], ["Zn", "4d", 0, 0.5, 0.25], ["Be", "2b", 0, 0, 0.5], ["S", "8i", 0.2329, 0.2329, 0.382]], "relaxed_in": "r²SCAN", "starting_structure": "a calculated one from the Alexandria database"}, "ground_state": {"method": "r²SCAN", "program": "our DFT code", "energy_above_hull_meV_per_atom": 12, "magnetic_order": "none"}, "notes_on_the_results": {"notes": ["Aligned by the mean electrostatic potential, HSE06's valence-band top lies 0.46 eV below r²SCAN's, and its conduction-band bottom 0.16 eV above r²SCAN's, whose gap is 3.38 eV with the supercell's settings. Unless it is said below, a deep level stays put while those edges move, so its depth changes by that edge's shift.", "The level (0/−2) takes more than one electron at once (negative U), and there the charge −1 lies 0.40 eV higher.", "At a charge of −2, it has 5 Zn at 2.22 to 2.51 Å. At a charge of 0, it has 1 S at 2.08 Å and 3 Zn at 2.23 to 2.52 Å, and one S atom has moved 1.0 Å away from it. At a charge of +1, with one unpaired electron and 74% of the atoms' spin on two S, it has 1 S at 1.99 Å and 1 Zn at 2.29 Å, and one S atom has moved 1.0 Å away from it. At a charge of +2, it has 1 Be at 2.00 Å and 2 S at 2.10 Å, and one Be atom has moved 1.0 Å away from it.", "These energies put the crystal 12 meV per atom above its competing phases of other formulas, which is within the functional's error, so it is taken as level with them, which narrows the chemical potentials' range or fixes them.", "At a charge of −2 the defect can capture a hole from the valence-band top, which frees 3.05 eV. The atoms then move, by 8.7 amu^½ Å in mass-weighted distance, and give 1.15 eV to phonons, so the emission peaks at 1.90 eV. Of that relaxation, 0.11 eV is the correction for the cell's size, mostly for the ions' polarisation beyond it. The motion and its forces are only those within the cell. By the forces that set off that motion, the phonons' mean energy is 24 meV, and so the Huang–Rhys factor is 47. That makes the band 0.39 eV wide at half its height in the cold, and 0.60 eV at 300 K. The two states' parabolas cross 0.78 eV up, which is the classical barrier to capture without light. Any error in HSE06's gap passes into these energies. This capture is at the level (−1/−2), 3.05 eV above the valence-band top and 0.95 eV below the conduction-band bottom. That isn't among the levels above, since the state at a charge of −1 misses being stable by 0.40 eV where it comes nearest. In that state, with one unpaired electron and 68% of the atoms' spin on two S, it has 3 Zn at 2.19 to 2.51 Å and 1 S at 2.50 Å, and one S atom has moved 0.9 Å away from it. Stiff modes rule the phonons' mean energy, so the Huang–Rhys factor is a lower bound. In our tests in GaN, this method's emission peaks were 0.15 to 0.9 eV too low.", "That near the valence-band top, and at so high a charge, (+2/+1) may not lie in the gap at all, given the error of the correction for the cell's size.", "The level (+2/+1) lies inside r²SCAN's own valence band, and would leave the gap if it moved with that edge to HSE06's. Each charge's spin was chosen in PBEsol, at a k-point that splits degenerate levels, so a higher one may be the true one. Only its likeliest places were calculated, so a lower one may have been missed. Only the nearest neighbours are listed, so longer bonds may be left out. HSE06 often makes so wide a gap too narrow, by a few tenths of an eV or, in the widest, by over 2 eV, so levels may lie further from one edge or both than is given, and one just inside the true gap may be missed. The edges' error also passes into the formation energies of charged states, and of those with a shallow or localised carrier."]}, "run_times": {"this_property": ["Our DFT code, r²SCAN single point (8 atoms, 75 k-points): 5 s on 4 vCPUs (AMD EPYC).", "Our DFT code, HSE06 single point with band energies (8 atoms, 32 k-points, bands at 1 k-point): 16 s on 16 vCPUs (AMD EPYC).", "Our DFT code, r²SCAN single point with band energies (8 atoms, 147 k-points, bands at 4 k-points): 6 s on 4 vCPUs (AMD EPYC).", "Our DFT code, r²SCAN DFPT Γ-point phonons, permittivity and Born charges with their ground state (8 atoms, 75 k-points, further k-points of its own for the field's response): 39 s on 4 vCPUs (AMD EPYC).", "pydefect, finite-size charge corrections, 23 runs: 1 to 4 s each on 4 vCPUs (AMD EPYC), summing to 49 s.", "Its runs, timed or not, include those on the perfect crystal, and any on an element, but not those behind its hull of competing phases."]}}